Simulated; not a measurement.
{"formula": "CsSCN", "space_group": "Pnma", "property": "the elastic constants, and the bulk, shear and Young's moduli", "method": {"name": "small strains, starting from the crystal as relaxed in r²SCAN+D4", "program": "our DFT code", "run_in": "r²SCAN+D4", "as_run": ["Our DFT code strained the relaxed crystal, in r²SCAN+D4."], "in_general": "The cell is strained slightly along each independent direction, its atoms are relaxed, and the elastic constants are read from the stresses, in the ground state's own method and magnetic order. The moduli are Hill's means for a dense polycrystal at 0 K. They say how a perfect crystal gives at first, and nothing of when it yields or breaks. Our DFT code, VASP or ABINIT gives the forces and stresses, and our own scripts fit the constants to them. Outside our DFT code they also relax the atoms, and they correct VASP's stress for its cutoff."}, "notes": ["Our DFT code strained the relaxed crystal, in r²SCAN+D4."], "structure": {"cell": {"a": 7.986, "b": 6.252, "c": 8.382}, "sites": [["Cs", "4c", 0.1762, 0.25, 0.1087], ["C", "4c", 0.1719, 0.25, 0.5602], ["N", "4c", 0.2856, 0.25, 0.4704], ["S", "4c", 0.0185, 0.25, 0.6885]], "relaxed_in": "r²SCAN+D4", "starting_structure": "a calculated one from the Materials Project"}, "values": {"bulk_modulus_in_GPa": 14, "shear_modulus_in_GPa": 5, "Young's_modulus_in_GPa": 14}, "notes_on_the_results": {"notes": ["Elastic constants in GPa (atoms relaxed under strains of about 1%, x along a and y in the plane of a and b): C₁₁ = 19.6, C₁₂ = 7.4, C₁₃ = 15.2, C₂₂ = 25.2, C₂₃ = 5.8, C₃₃ = 29.5, C₄₄ = 2.8, C₅₅ = 9.1, C₆₆ = 3.6.", "A polycrystal, by Hill's mean: bulk modulus 14.3 GPa, shear modulus 5.4 GPa, Young's modulus 14.4 GPa, Poisson's ratio 0.33.", "A scan of these strained cells with the program dftd4 found no sharp step in D4."]}, "run_times": {"this_calculation": ["Our DFT code, r²SCAN+D4 relaxation in a fixed cell for the elastic constants, 7 runs (16 atoms, 48 k-points): from 7 s to 15 s (both of those: 4 steps) on 16 vCPUs, summing to 80 s.", "dftd4, D4 dispersion coefficients under strain (16 atoms): 1 s on 4 vCPUs (Intel Xeon).", "Together these used 21 vCPU-minutes."]}}